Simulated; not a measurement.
{"formula": "C3H11N6O3PS2", "space_group": "P-1", "property": "electric field gradients and quadrupole couplings", "method": {"name": "r²SCAN+rVV10", "program": "dft", "known_error": "In our tests on 74 crystals, 83 quadrupole couplings of various elements lay typically 10% from the measured ones, and within 25% four times in five, though small ones can be far off."}, "notes": ["The gradients are for atoms at rest. Vzz is the tensor's principal value of largest size. A coupling is the size of eQVzz/h, for the isotope's tabulated quadrupole moment Q (Stone, IAEA, INDC(NDS)-0833, 2021). A site's number counts its element's sites in the structure's order.", "Our tests had no ²H, and no ¹⁴N in a molecule. Where water or a CH₃, NH₃ or NH₄ group turns, a measured coupling is an average, and can be far smaller.", "The remaining notes are on the crystal's structure and ground state.", "In a crystal of molecules, the gap in r²SCAN+rVV10 was typically 35 to 45% narrower than by G₀W₀ in our tests."], "caution": "Some of these results are doubtful; see the notes after them.", "values": {"sites": {"C1": {"Vzz_1e21_V_per_m2": 2.9, "asymmetry": 0.04}, "C2": {"Vzz_1e21_V_per_m2": 2.48, "asymmetry": 0.51}, "C3": {"Vzz_1e21_V_per_m2": 2.5, "asymmetry": 0.39}, "H1": {"Vzz_1e21_V_per_m2": 2.59, "asymmetry": 0.22, "isotope": "2H", "quadrupole_coupling_size_MHz": 0.179, "highest_NQR_line_MHz": 0.144}, "H2": {"Vzz_1e21_V_per_m2": 3.43, "asymmetry": 0.19, "isotope": "2H", "quadrupole_coupling_size_MHz": 0.237, "highest_NQR_line_MHz": 0.189}, "H3": {"Vzz_1e21_V_per_m2": 3.29, "asymmetry": 0.2, "isotope": "2H", "quadrupole_coupling_size_MHz": 0.227, "highest_NQR_line_MHz": 0.181}, "H4": {"Vzz_1e21_V_per_m2": 2.63, "asymmetry": 0.01, "isotope": "2H", "quadrupole_coupling_size_MHz": 0.182, "highest_NQR_line_MHz": 0.137}, "H5": {"Vzz_1e21_V_per_m2": 2.93, "asymmetry": 0.17, "isotope": "2H", "quadrupole_coupling_size_MHz": 0.202, "highest_NQR_line_MHz": 0.161}, "H6": {"Vzz_1e21_V_per_m2": 3.25, "asymmetry": 0.2, "isotope": "2H", "quadrupole_coupling_size_MHz": 0.225, "highest_NQR_line_MHz": 0.18}, "H7": {"Vzz_1e21_V_per_m2": 2.98, "asymmetry": 0.0, "isotope": "2H", "quadrupole_coupling_size_MHz": 0.206, "highest_NQR_line_MHz": 0.154}, "H8": {"Vzz_1e21_V_per_m2": 2.99, "asymmetry": 0.02, "isotope": "2H", "quadrupole_coupling_size_MHz": 0.207, "highest_NQR_line_MHz": 0.156}, "H9": {"Vzz_1e21_V_per_m2": 3.47, "asymmetry": 0.17, "isotope": "2H", "quadrupole_coupling_size_MHz": 0.24, "highest_NQR_line_MHz": 0.19}, "H10": {"Vzz_1e21_V_per_m2": 2.79, "asymmetry": 0.21, "isotope": "2H", "quadrupole_coupling_size_MHz": 0.193, "highest_NQR_line_MHz": 0.155}, "H11": {"Vzz_1e21_V_per_m2": 2.82, "asymmetry": 0.02, "isotope": "2H", "quadrupole_coupling_size_MHz": 0.195, "highest_NQR_line_MHz": 0.147}, "P": {"Vzz_1e21_V_per_m2": -4.84, "asymmetry": 1.0}, "O1": {"Vzz_1e21_V_per_m2": 12.5, "asymmetry": 0.84, "isotope": "17O", "quadrupole_coupling_size_MHz": 7.73, "highest_NQR_line_MHz": 2.1}, "O2": {"Vzz_1e21_V_per_m2": -12.6, "asymmetry": 0.7, "isotope": "17O", "quadrupole_coupling_size_MHz": 7.82, "highest_NQR_line_MHz": 2.17}, "O3": {"Vzz_1e21_V_per_m2": -12.5, "asymmetry": 0.8, "isotope": "17O", "quadrupole_coupling_size_MHz": 7.75, "highest_NQR_line_MHz": 2.12}, "N1": {"Vzz_1e21_V_per_m2": -7.02, "asymmetry": 0.52, "Vzz_axis": "at 86° to the line to its nearest atom, an H", "isotope": "14N", "quadrupole_coupling_size_MHz": 3.47, "highest_NQR_line_MHz": 3.06}, "N2": {"Vzz_1e21_V_per_m2": -8.21, "asymmetry": 0.26, "Vzz_axis": "at 84° to the line to its nearest atom, an H", "isotope": "14N", "quadrupole_coupling_size_MHz": 4.06, "highest_NQR_line_MHz": 3.31}, "N3": {"Vzz_1e21_V_per_m2": -7.34, "asymmetry": 0.4, "Vzz_axis": "at 82° to the line to its nearest atom, an H", "isotope": "14N", "quadrupole_coupling_size_MHz": 3.63, "highest_NQR_line_MHz": 3.09}, "N4": {"Vzz_1e21_V_per_m2": -7.16, "asymmetry": 0.44, "Vzz_axis": "at 84° to the line to its nearest atom, an H", "isotope": "14N", "quadrupole_coupling_size_MHz": 3.54, "highest_NQR_line_MHz": 3.04}, "N5": {"Vzz_1e21_V_per_m2": -7.94, "asymmetry": 0.29, "Vzz_axis": "at 88° to the line to its nearest atom, an H", "isotope": "14N", "quadrupole_coupling_size_MHz": 3.93, "highest_NQR_line_MHz": 3.23}, "N6": {"Vzz_1e21_V_per_m2": -0.67, "asymmetry": 0.84, "Vzz_axis": "at 52° to the line to its nearest atom, an H", "isotope": "14N", "quadrupole_coupling_size_MHz": 0.332, "highest_NQR_line_MHz": 0.319}, "S1": {"Vzz_1e21_V_per_m2": 18.9, "asymmetry": 0.28, "isotope": "33S", "quadrupole_coupling_size_MHz": 31.7, "highest_NQR_line_MHz": 16.1}, "S2": {"Vzz_1e21_V_per_m2": 17.8, "asymmetry": 0.19, "isotope": "33S", "quadrupole_coupling_size_MHz": 29.9, "highest_NQR_line_MHz": 15.1}}}, "structure": {"cell": {"a": 4.863, "b": 9.792, "c": 11.898, "alpha": 70.41, "beta": 86.43, "gamma": 79.7}, "sites": [["C", "2i", 0.0973, 0.2576, 0.0864], ["C", "2i", 0.1386, 0.588, 0.2251], ["C", "2i", 0.2612, 0.4887, 0.6461], ["H", "2i", 0.0589, 0.5831, 0.7662], ["H", "2i", 0.0878, 0.909, 0.9178], ["H", "2i", 0.1515, 0.1448, 0.9664], ["H", "2i", 0.3434, 0.7956, 0.7532], ["H", "2i", 0.2838, 0.7672, 0.2295], ["H", "2i", 0.3159, 0.4193, 0.072], ["H", "2i", 0.316, 0.1933, 0.2861], ["H", "2i", 0.4175, 0.9229, 0.6287], ["H", "2i", 0.3944, 0.3405, 0.9599], ["H", "2i", 0.4158, 0.3766, 0.5358], ["H", "2i", 0.477, 0.7431, 0.6401], ["P", "2i", 0.1549, 0.2145, 0.6776], ["O", "2i", -0.0219, 0.2652, 0.1825], ["O", "2i", 0.3234, 0.5548, 0.1586], ["O", "2i", 0.4055, 0.5859, 0.6037], ["N", "2i", 0.0696, 0.4961, 0.7346], ["N", "2i", 0.0348, 0.1644, 0.035], ["N", "2i", 0.1297, 0.7046, 0.2634], ["N", "2i", 0.2825, 0.372, 0.6072], ["N", "2i", 0.2896, 0.3423, 0.0357], ["N", "2i", 0.4857, 0.8172, 0.6836], ["S", "2i", 0.0551, 0.1313, 0.5609], ["S", "2i", 0.4057, 0.0811, 0.8112]], "relaxed_in": "r²SCAN+rVV10", "starting_structure": "a calculated one from the Materials Cloud three-dimensional crystals database, as copied in the data set Massive Atomic Diversity"}, "ground_state": {"method": "r²SCAN+rVV10", "program": "dft", "energy_above_hull_meV_per_atom": 54, "magnetic_order": "none"}, "notes_on_the_results": {"notes": ["By Löwdin's projections, N2's p orbital along the axis of Vzz holds 1.69 electrons, and the two across it 1.28 each on average; N3's p orbital along the axis of Vzz holds 1.66 electrons, and the two across it 1.30 each on average; N5's p orbital along the axis of Vzz holds 1.69 electrons, and the two across it 1.29 each on average. These counts move charge from anions to cations, so they compare only between sites with like neighbours, and to about 0.03 electron. In our tests such counts followed large changes of a gradient, but not always those of about 10%.", "Where the asymmetry is near 1, Vzz's sign and axis say little."]}, "run_times": {"this_property": ["r²SCAN+rVV10 single point with electric field gradients (52 atoms, 84 k-points): 20 s on 16 vCPUs (AMD EPYC).", "r²SCAN+rVV10 single point (52 atoms, 84 k-points): 37 s on 16 vCPUs (AMD EPYC).", "Together these used 15 vCPU-minutes."]}}